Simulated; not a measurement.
{"series": "Wet etching by H₂O₂, keeping its O–O bond, with 3 further water molecules: Ge–OH, with H or GeH₃ on the centre", "what_changes": "the number of GeH₃ groups on the centre", "about": "These values are gathered from the members' own records, and the series may have further members that aren't given here. A pair of members is compared in the methods that have both. The methods disagree on it if two put it in opposite orders, each by more than any stated margin, and it's otherwise too close to tell if one is within that margin. Signs are counted likewise. A percentage is null where the mean size is within the margin. Agreement between methods doesn't show that they're right.", "quantities": [{"quantity": "the free-energy barrier at 25 °C, in kJ/mol, as the largest rise from the separate reactants, their complex or an intermediate", "methods_and_checks": ["Each cluster is a free molecule, whose name gives the bond that breaks after a dash, or as atoms 1 and 2 of its SMILES, and one step's rate isn't a film's etch rate. The functionals' values are def2-TZVPD single points by PySCF 2.15.1, in SMD water unless another continuum is named, on B3LYP-D4's structures, which a learned potential proposed, and with B3LYP-D4's vibrations. Any CCSD(T) is Psi4 1.11's DLPNO, with MP2's correction to the basis limit and ωB97M-V's solvation. The separate reactants are the cluster alone, and the etchant with its waters, each at 1 mol/L but for water, which is pure. Every method's barrier is along the path whose top is the lowest found by ωB97M-V, though it may start from a minimum beside that path, and every method's highest free energy is on that same path, which needn't be the lowest by the other methods. These calculations missed their check against measurements. ωB97M-V's barriers are 13 kJ/mol (17%) off on average for molecules in water, and order 49 of 53 clearly different pairs rightly, but its differences are about as far off as the measured ones are large. Against films' etch rates it's 27 kJ/mol (30%) off for Si, Ge and their compounds, and 44 (54%) too low for metals' oxides. It orders only 24 of 35 clear pairs of films rightly, and wrongly makes nitride faster than silica in dilute HF, and Ge slower than Si in H₂O₂."], "members": [{"member": "GeH₃–OH", "note": "Associative.", "ωB97M-V": 91.0, "PBE0-D3(BJ)": 81.1, "r²SCAN-D4": 68.2, "LC-ωPBE-D3(BJ)": 90.0, "CCSD(T)": 110.8, "ωB97M-V in C-PCM": 94.6}, {"member": "GeH₂(GeH₃)–OH", "note": "Associative.", "ωB97M-V": 98.6, "PBE0-D3(BJ)": 91.9, "r²SCAN-D4": 78.5, "LC-ωPBE-D3(BJ)": 97.9, "ωB97M-V in C-PCM": 104.2}, {"member": "GeH(GeH₃)₂–OH", "note": "Associative.", "ωB97M-V": 99.6, "PBE0-D3(BJ)": 92.4, "r²SCAN-D4": 79.3, "LC-ωPBE-D3(BJ)": 98.6, "ωB97M-V in C-PCM": 106.7}, {"member": "Ge(GeH₃)₃–OH", "note": "Associative.", "ωB97M-V": 104.5, "PBE0-D3(BJ)": 101.4, "r²SCAN-D4": 85.4, "LC-ωPBE-D3(BJ)": 105.9, "ωB97M-V in C-PCM": 113.5}], "agreement": {"margin": 4.0, "all methods": {"on_each_member's_sign": {"agree": 4, "disagree": 0}, "on_each_pair's_order": {"agree": 5, "disagree": 0, "too_close_to_tell": 1}}, "PBE0-D3(BJ) against ωB97M-V": {"on_each_member's_sign": {"agree": 4, "disagree": 0}, "on_each_pair's_order": {"agree": 5, "disagree": 0, "too_close_to_tell": 1}, "mean_difference": -6.72, "mean_absolute_difference_as_percent_of_the_mean_size": 6.8, "mean_absolute_difference_in_changes_between_members_as_percent_of_their_mean_size": 50.4}, "r²SCAN-D4 against ωB97M-V": {"on_each_member's_sign": {"agree": 4, "disagree": 0}, "on_each_pair's_order": {"agree": 5, "disagree": 0, "too_close_to_tell": 1}, "mean_difference": -20.6, "mean_absolute_difference_as_percent_of_the_mean_size": 20.9, "mean_absolute_difference_in_changes_between_members_as_percent_of_their_mean_size": 27.2}, "LC-ωPBE-D3(BJ) against ωB97M-V": {"on_each_member's_sign": {"agree": 4, "disagree": 0}, "on_each_pair's_order": {"agree": 5, "disagree": 0, "too_close_to_tell": 1}, "mean_difference": -0.325, "mean_absolute_difference_as_percent_of_the_mean_size": 1.0, "mean_absolute_difference_in_changes_between_members_as_percent_of_their_mean_size": 18.1}, "ωB97M-V in C-PCM against ωB97M-V": {"on_each_member's_sign": {"agree": 4, "disagree": 0}, "on_each_pair's_order": {"agree": 5, "disagree": 0, "too_close_to_tell": 1}, "mean_difference": 6.33, "mean_absolute_difference_as_percent_of_the_mean_size": 6.4, "mean_absolute_difference_in_changes_between_members_as_percent_of_their_mean_size": 42.7}}}, {"quantity": "the path's highest free energy above the separate reactants at 25 °C, in kJ/mol", "methods_and_checks": ["Each cluster is a free molecule, whose name gives the bond that breaks after a dash, or as atoms 1 and 2 of its SMILES, and one step's rate isn't a film's etch rate. The functionals' values are def2-TZVPD single points by PySCF 2.15.1, in SMD water unless another continuum is named, on B3LYP-D4's structures, which a learned potential proposed, and with B3LYP-D4's vibrations. Any CCSD(T) is Psi4 1.11's DLPNO, with MP2's correction to the basis limit and ωB97M-V's solvation. The separate reactants are the cluster alone, and the etchant with its waters, each at 1 mol/L but for water, which is pure. Every method's barrier is along the path whose top is the lowest found by ωB97M-V, though it may start from a minimum beside that path, and every method's highest free energy is on that same path, which needn't be the lowest by the other methods. These calculations missed their check against measurements. ωB97M-V's barriers are 13 kJ/mol (17%) off on average for molecules in water, and order 49 of 53 clearly different pairs rightly, but its differences are about as far off as the measured ones are large. Against films' etch rates it's 27 kJ/mol (30%) off for Si, Ge and their compounds, and 44 (54%) too low for metals' oxides. It orders only 24 of 35 clear pairs of films rightly, and wrongly makes nitride faster than silica in dilute HF, and Ge slower than Si in H₂O₂."], "members": [{"member": "GeH₃–OH", "ωB97M-V": 91.0, "PBE0-D3(BJ)": 81.1, "r²SCAN-D4": 68.2, "LC-ωPBE-D3(BJ)": 90.0, "CCSD(T)": 110.8, "ωB97M-V in C-PCM": 94.6}, {"member": "GeH₂(GeH₃)–OH", "ωB97M-V": 98.6, "PBE0-D3(BJ)": 91.9, "r²SCAN-D4": 78.5, "LC-ωPBE-D3(BJ)": 97.9, "ωB97M-V in C-PCM": 104.2}, {"member": "GeH(GeH₃)₂–OH", "ωB97M-V": 99.6, "PBE0-D3(BJ)": 92.4, "r²SCAN-D4": 79.3, "LC-ωPBE-D3(BJ)": 98.6, "ωB97M-V in C-PCM": 106.7}, {"member": "Ge(GeH₃)₃–OH", "ωB97M-V": 104.5, "PBE0-D3(BJ)": 101.4, "r²SCAN-D4": 85.4, "LC-ωPBE-D3(BJ)": 105.9, "ωB97M-V in C-PCM": 113.5}], "agreement": {"margin": 4.0, "all methods": {"on_each_member's_sign": {"agree": 4, "disagree": 0}, "on_each_pair's_order": {"agree": 5, "disagree": 0, "too_close_to_tell": 1}}, "PBE0-D3(BJ) against ωB97M-V": {"on_each_member's_sign": {"agree": 4, "disagree": 0}, "on_each_pair's_order": {"agree": 5, "disagree": 0, "too_close_to_tell": 1}, "mean_difference": -6.72, "mean_absolute_difference_as_percent_of_the_mean_size": 6.8, "mean_absolute_difference_in_changes_between_members_as_percent_of_their_mean_size": 50.4}, "r²SCAN-D4 against ωB97M-V": {"on_each_member's_sign": {"agree": 4, "disagree": 0}, "on_each_pair's_order": {"agree": 5, "disagree": 0, "too_close_to_tell": 1}, "mean_difference": -20.6, "mean_absolute_difference_as_percent_of_the_mean_size": 20.9, "mean_absolute_difference_in_changes_between_members_as_percent_of_their_mean_size": 27.2}, "LC-ωPBE-D3(BJ) against ωB97M-V": {"on_each_member's_sign": {"agree": 4, "disagree": 0}, "on_each_pair's_order": {"agree": 5, "disagree": 0, "too_close_to_tell": 1}, "mean_difference": -0.325, "mean_absolute_difference_as_percent_of_the_mean_size": 1.0, "mean_absolute_difference_in_changes_between_members_as_percent_of_their_mean_size": 18.1}, "ωB97M-V in C-PCM against ωB97M-V": {"on_each_member's_sign": {"agree": 4, "disagree": 0}, "on_each_pair's_order": {"agree": 5, "disagree": 0, "too_close_to_tell": 1}, "mean_difference": 6.33, "mean_absolute_difference_as_percent_of_the_mean_size": 6.4, "mean_absolute_difference_in_changes_between_members_as_percent_of_their_mean_size": 42.7}}}, {"quantity": "the free energy of the whole reaction with the neutral reagent, between separate molecules with no explicit water at 25 °C, in kJ/mol", "methods_and_checks": ["Each cluster is a free molecule, whose name gives the bond that breaks after a dash, or as atoms 1 and 2 of its SMILES, and one step's rate isn't a film's etch rate. The functionals' values are def2-TZVPD single points by PySCF 2.15.1, in SMD water unless another continuum is named, on B3LYP-D4's structures, which a learned potential proposed, and with B3LYP-D4's vibrations. Any CCSD(T) is Psi4 1.11's DLPNO, with MP2's correction to the basis limit and ωB97M-V's solvation. The separate reactants are the cluster alone, and the etchant with its waters, each at 1 mol/L but for water, which is pure.", "Against eight measured equilibria, ωB97M-V's net reactions are 28 kJ/mol (109%) too favourable for the four in which HF replaces a borate's OH, and 6 (47%) off on average for the rest."], "members": [{"member": "GeH₃–OH", "ωB97M-V": 7.0, "PBE0-D3(BJ)": 8.1, "r²SCAN-D4": 4.8, "LC-ωPBE-D3(BJ)": 9.0, "CCSD(T)": 5.1, "ωB97M-V in C-PCM": 7.1}, {"member": "GeH₂(GeH₃)–OH", "ωB97M-V": 6.1, "PBE0-D3(BJ)": 7.5, "r²SCAN-D4": 4.1, "LC-ωPBE-D3(BJ)": 8.2, "CCSD(T)": 4.1, "ωB97M-V in C-PCM": 7.2}, {"member": "GeH(GeH₃)₂–OH", "ωB97M-V": 4.1, "PBE0-D3(BJ)": 5.9, "r²SCAN-D4": 2.2, "LC-ωPBE-D3(BJ)": 6.6, "CCSD(T)": 1.9, "ωB97M-V in C-PCM": 5.8}, {"member": "Ge(GeH₃)₃–OH", "ωB97M-V": 1.9, "PBE0-D3(BJ)": 3.5, "r²SCAN-D4": -0.6, "LC-ωPBE-D3(BJ)": 4.5, "CCSD(T)": -0.5, "ωB97M-V in C-PCM": 3.7}], "agreement": {"margin": 4.0, "all methods": {"on_each_member's_sign": {"agree": 2, "disagree": 0, "too_close_to_tell": 2}, "on_each_pair's_order": {"agree": 0, "disagree": 0, "too_close_to_tell": 6}}, "PBE0-D3(BJ) against ωB97M-V": {"on_each_member's_sign": {"agree": 3, "disagree": 0, "too_close_to_tell": 1}, "on_each_pair's_order": {"agree": 1, "disagree": 0, "too_close_to_tell": 5}, "mean_difference": 1.48, "mean_absolute_difference_as_percent_of_the_mean_size": 30.9, "mean_absolute_difference_in_changes_between_members_as_percent_of_their_mean_size": null}, "r²SCAN-D4 against ωB97M-V": {"on_each_member's_sign": {"agree": 2, "disagree": 0, "too_close_to_tell": 2}, "on_each_pair's_order": {"agree": 2, "disagree": 0, "too_close_to_tell": 4}, "mean_difference": -2.15, "mean_absolute_difference_as_percent_of_the_mean_size": 45.0, "mean_absolute_difference_in_changes_between_members_as_percent_of_their_mean_size": null}, "LC-ωPBE-D3(BJ) against ωB97M-V": {"on_each_member's_sign": {"agree": 3, "disagree": 0, "too_close_to_tell": 1}, "on_each_pair's_order": {"agree": 1, "disagree": 0, "too_close_to_tell": 5}, "mean_difference": 2.3, "mean_absolute_difference_as_percent_of_the_mean_size": 48.2, "mean_absolute_difference_in_changes_between_members_as_percent_of_their_mean_size": null}, "CCSD(T) against ωB97M-V": {"on_each_member's_sign": {"agree": 2, "disagree": 0, "too_close_to_tell": 2}, "on_each_pair's_order": {"agree": 2, "disagree": 0, "too_close_to_tell": 4}, "mean_difference": -2.12, "mean_absolute_difference_as_percent_of_the_mean_size": 44.5, "mean_absolute_difference_in_changes_between_members_as_percent_of_their_mean_size": null}, "ωB97M-V in C-PCM against ωB97M-V": {"on_each_member's_sign": {"agree": 3, "disagree": 0, "too_close_to_tell": 1}, "on_each_pair's_order": {"agree": 0, "disagree": 0, "too_close_to_tell": 6}, "mean_difference": 1.18, "mean_absolute_difference_as_percent_of_the_mean_size": 24.6, "mean_absolute_difference_in_changes_between_members_as_percent_of_their_mean_size": null}}}]}